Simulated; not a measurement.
{"defect": "a vacancy of P", "place": "8.0 Å into the InP from interface 1, the upper cation-terminated (001) face of InP under HfO₂", "stack": "HfO₂ on In-terminated InP(001)", "series": ["the P vacancy in a stack of HfO₂ on In-terminated InP(001), by its depth at interface 2, the lower cation-terminated (001) face of InP under HfO₂"], "model": "The clean cell has 221 atoms and is 11.8 × 11.8 Å in the plane. It repeats 16 Å of InP and 12 Å of amorphous HfO₂, with no vacuum. The cell is a periodic stack of 16 Å of InP(001), at its own r²SCAN lattice in the plane, and 12 Å of amorphous HfO₂, of about 9.7 g/cm³. The channel's two faces have 36 In–O and 2 In–H bonds. Two of the crystal's own bonds beside them have opened. The film has just enough oxygen to close every shell. The learned potentials NEP89 and PET-MAD melted the film and cooled it over about 160 ps, with restraints that kept the faces' chosen bonds, the layers and a small dipole, and kept it from crystallising. It was chosen from several such quenches for a clean gap and a weak field in the channel, in r²SCAN. r²SCAN made and undid 24 defects in it, to let it settle, and relaxed its atoms and its period. A real interface has many local structures, and this is only one model.", "method": "Plane-wave PAW DFT in our DFT code, with waves that fade out about a cutoff of 510 eV and end at 561, the one k-point (¼, ¼, ¼) and 0.01 eV of Gaussian smearing. The meta-GGA r²SCAN and the screened hybrid HSE06 each relaxed all the atoms, at a fixed lattice. The learned potential PET-MAD, which knows no charge, relaxed 70 starts near this site and proposed 26 forms. Rough neutral single points, and then the relaxed states' orbitals, suggested which charges could be stable with the Fermi level between about -0.2 and 1.6 eV on HSE06's scale below. No charge past ±4 was tried, nor past ±2 in a cell that differs from the clean one only by an O atom or an added H. r²SCAN relaxed the likeliest forms, and some that were built by rule, with the charge +3, +2, +1, 0, −1, −2, −3 or −4. In each charge that it held, it also relaxed any new form among the lowest two that another learned potential found from those forms and 32 or more distortions. That search had two rounds, whose starts and forms are counted together, repeats included. The second had more and other distortions, and handed up to twice as many forms to r²SCAN. HSE06 relaxed the lowest of them and further starts, with the charge +3, +2, +1, 0, −1, −2 or −3. Each charge's lowest state was then solved again, in every functional, with a free spin and a search for lower electronic states. A charge counts only if it stays at the defect. Its periodic images are removed by this study's own solution of Komsa and Pasquarello's model, with a Gaussian charge and a fitted dipole between layers of calculated permittivity, lined up at the far atoms. As a check, HSE06 relaxed each state again in a cell of twice the area, without that search. A layer's band edges are calculated apart, in the same functional on a k-mesh, and lined up by the potential at its inner atoms. They are the bulk material's, and lack a thin layer's confinement, though a monolayer's are those of the lone sheet. A crystal's have r²SCAN's shift from spin–orbit coupling, which nothing else has, and a glass's lie in the tails of its bands. No energy has vibrations or temperature.", "known_errors": "Against 10 measured levels of dangling bonds at Si and SiC under SiO₂, HSE06 was 0.58 eV off on average (28% of the gap). That failed our check, as it did no better between like cases than predicting no change. On Si its +1/0 levels were on average 0.31 eV too low (28%), and its 0/−1 levels 0.13 eV too high (12%). On SiC those of a C adatom over a second-layer C, which may not be the measured centre, were 2.01 eV too high (62%). Against 46 measured levels of main-group defects in bulk crystals, placed in the middle of such stacks' channels, HSE06 gave a value for 43, and was 0.13 eV off on average (7% of the gap). That missed our marks, but beat predicting no change between like cases. Against 24 measured levels of transition metals placed likewise, HSE06 was 0.18 eV off on average (13% of the gap). That passed our check. Against 9 measured levels in insulators, which are less surely assigned, HSE06 gave a value for 7, and was 0.54 eV off on average (8% of the insulator's calculated gap), mostly too low. That missed our marks, but beat predicting no change between like cases. Against 36 measured valence offsets at insulators, HSE06 was 0.73 eV off on average (36% of their size), mostly too low. That missed our marks, but beat predicting no change between like cases. HSE06's isotropic hyperfine couplings were a median of 22% from 9 measured ones. That missed our marks, but beat predicting no change between like cases. This stack's HSE06 barrier for holes from InP into amorphous HfO₂, as a mean over its interfaces, is 0.15 eV (8%) under one laboratory's measurement. This stack's HSE06 barrier for electrons from the valence edge of InP into amorphous HfO₂, as a mean over its interfaces, is 0.01 eV (0%) over one laboratory's measurement. A 4×4 k-mesh moved r²SCAN's formation energies of seven defects by up to 0.03 eV (about 1%) in a stack on Si that is 12 Å wide, and a Si vacancy's by 0.18 eV (about 5%) in one of 11 Å. The search for forms had one round unless the method says two, and it can miss a lower one, above all in a glass. After one round, a harder search put some charge over 0.1 eV lower in r²SCAN in 18 of 70 random defects, by 0.55 eV on average (19% of those formation energies) and up to 1.3. After two, a third round did so in 8 of 50 others, by 0.47 eV on average (23% of those formation energies) and up to 1.0. A state with fewer than two unpaired electrons had our DFT code's light search for lower electronic states, and its standard one lowered none of 180 such states. In 139 defects, VASP's r²SCAN levels on the same structures differed by 0.02 eV on average (0.8% of the first layer's HSE06 gap).", "notes": ["In a cell of twice the area, charge +3, +2 and +1 relaxed to other bonds, which is part of its change there."], "conventions": "Edges, levels and orbitals count from each functional's own valence edge of InP, where that layer comes nearest to the defect. A formation energy has the Fermi level there, and exchanges atoms with black P. A solid element has its r²SCAN structure, a dense k-mesh, and no spin unless it's Cr, Mn, Fe, Co or Ni. Atoms keep their numbers in the clean stack. The near atoms' places count from the defect's centre, with z across the layers. Each is at its periodic image nearest that, so a bond may cross the cell's edge. An IAO charge is an atom's charge in our DFT code's intrinsic atomic orbitals. A distortion includes any shift of whole layers against each other, which so small a cell can exaggerate.", "the_site_in_the_clean_stack_in_HSE06": {"atoms": [{"atom": "P41", "bonds_angstrom": ["In 2.539", "In 2.556", "In 2.558", "In 2.559"], "bond_angles_degrees": [108.2, 108.6, 109.6, 109.6, 109.8, 111.0], "iao_charge": -0.32}], "distances_between_its_neighbours_angstrom": [4.13, 4.14, 4.16, 4.18, 4.19, 4.22]}, "band_edges_eV": {"HSE06": {"InP": {"valence": 0.0, "conduction": 1.32}, "amorphous HfO₂": {"valence": -1.79, "conduction": 3.76}}, "HISS": {"InP": {"valence": 0.0, "conduction": 1.7}, "amorphous HfO₂": {"valence": -2.2, "conduction": 4.16}}, "TASK": {"InP": {"valence": 0.0, "conduction": 1.78}, "amorphous HfO₂": {"valence": -1.38, "conduction": 3.94}}, "r²SCAN": {"InP": {"valence": 0.0, "conduction": 1.0}, "amorphous HfO₂": {"valence": -1.31, "conduction": 3.14}}, "G₀W₀ from HSE06, in the bulk crystal, on HSE06's scale, with no like correction to the defect's levels": {"known_error": "G₀W₀'s edges aren't shown to be better than the hybrids'. It has no vertex terms or vibrations, its gap of Si is 1.41 eV, or 26% over the 1.12 measured at room temperature, and a start from r²SCAN made seven crystals' gaps 6 to 15% narrower.", "InP": {"valence": -0.57, "conduction": 0.9}}}, "lowest held charges as the Fermi level rises through the gap of InP": {"HSE06": ["+3", "+1", "−1"], "HISS": ["+3", "+1", "−1"], "TASK": ["+1", "−1"], "r²SCAN": ["+1", "−1"]}, "charge_transition_levels": [{"charges": "+3/+2", "eV": {"HSE06": 0.45, "HISS": 0.62, "TASK": 0.11, "r²SCAN": 0.13}, "against InP": {"in the gap": ["HSE06", "HISS", "TASK", "r²SCAN"]}, "in_HSE06": {"both_charges_can_be_the_lowest": false, "mass_weighted_distortion_angstrom_root_u": 7.7, "from the edges of InP, eV": {"over_valence": 0.45, "under_conduction": 0.88}, "from the edges of amorphous HfO₂, eV": {"over_valence": 2.24, "under_conduction": 3.31}, "at the fixed atoms of charge +3": {"vertical_level_eV": 0.99, "relaxation_energy_eV": 0.55}, "at the fixed atoms of charge +2": {"vertical_level_eV": -0.23, "relaxation_energy_eV": 0.68}, "eV in a cell of twice the area": 0.46}}, {"charges": "+3/+1", "eV": {"HSE06": 0.23, "HISS": 0.44, "TASK": -0.16, "r²SCAN": -0.07}, "against InP": {"in the gap": ["HSE06", "HISS"], "under the valence edge": ["TASK", "r²SCAN"]}, "in_HSE06": {"both_charges_can_be_the_lowest": true, "mass_weighted_distortion_angstrom_root_u": 16.7, "note": "The two charges differ in their bonds, so the distortion and any relaxation energy include that rebonding, which may have a barrier.", "from the edges of InP, eV": {"over_valence": 0.23, "under_conduction": 1.09}, "from the edges of amorphous HfO₂, eV": {"over_valence": 2.02, "under_conduction": 3.53}, "eV in a cell of twice the area": 0.23}}, {"charges": "+2/+1", "eV": {"HSE06": 0.01, "HISS": 0.27, "TASK": -0.42, "r²SCAN": -0.27}, "against InP": {"in the gap": ["HSE06", "HISS"], "under the valence edge": ["TASK", "r²SCAN"]}, "in_HSE06": {"both_charges_can_be_the_lowest": false, "mass_weighted_distortion_angstrom_root_u": 10.7, "note": "The two charges differ in their bonds, so the distortion and any relaxation energy include that rebonding, which may have a barrier.", "from the edges of InP, eV": {"over_valence": 0.01, "under_conduction": 1.31}, "from the edges of amorphous HfO₂, eV": {"over_valence": 1.8, "under_conduction": 3.75}, "at the fixed atoms of charge +2": {"vertical_level_eV": 0.78, "relaxation_energy_eV": 0.77}, "eV in a cell of twice the area": 0.0}}, {"charges": "+1/0", "eV": {"HSE06": 1.18, "HISS": 1.44, "TASK": 1.02, "r²SCAN": 0.85}, "against InP": {"in the gap": ["HSE06", "HISS", "TASK", "r²SCAN"]}, "in_HSE06": {"both_charges_can_be_the_lowest": false, "mass_weighted_distortion_angstrom_root_u": 9.8, "note": "The two charges differ in their bonds, so the distortion and any relaxation energy include that rebonding, which may have a barrier.", "from the edges of InP, eV": {"over_valence": 1.18, "under_conduction": 0.15}, "from the edges of amorphous HfO₂, eV": {"over_valence": 2.97, "under_conduction": 2.58}, "at the fixed atoms of charge +1": {"vertical_level_eV": 1.66, "relaxation_energy_eV": 0.49}, "at the fixed atoms of charge 0": {"vertical_level_eV": 0.72, "relaxation_energy_eV": 0.46}, "eV in a cell of twice the area": 1.19}}, {"charges": "+1/−1", "eV": {"HSE06": 1.06, "HISS": 1.33, "TASK": 0.85, "r²SCAN": 0.76}, "against InP": {"in the gap": ["HSE06", "HISS", "TASK", "r²SCAN"]}, "in_HSE06": {"both_charges_can_be_the_lowest": true, "mass_weighted_distortion_angstrom_root_u": 17.0, "note": "The two charges differ in their bonds, so the distortion and any relaxation energy include that rebonding, which may have a barrier.", "from the edges of InP, eV": {"over_valence": 1.06, "under_conduction": 0.26}, "from the edges of amorphous HfO₂, eV": {"over_valence": 2.85, "under_conduction": 2.7}, "eV in a cell of twice the area": 1.02}}, {"charges": "0/−1", "eV": {"HSE06": 0.94, "HISS": 1.22, "TASK": 0.69, "r²SCAN": 0.67}, "against InP": {"in the gap": ["HSE06", "HISS", "TASK", "r²SCAN"]}, "in_HSE06": {"both_charges_can_be_the_lowest": false, "note": "The two charges differ in their bonds, so the distortion and any relaxation energy include that rebonding, which may have a barrier.", "from the edges of InP, eV": {"over_valence": 0.94, "under_conduction": 0.38}, "from the edges of amorphous HfO₂, eV": {"over_valence": 2.74, "under_conduction": 2.82}, "at the fixed atoms of charge 0": {"vertical_level_eV": 1.51, "relaxation_energy_eV": 0.57}, "at the fixed atoms of charge −1": {"vertical_level_eV": 0.46, "relaxation_energy_eV": 0.48}, "eV in a cell of twice the area": 0.84}}], "U = E(q+1) + E(q−1) − 2E(q), in eV, by q": {"+2": {"HSE06": -0.44, "HISS": -0.36, "TASK": -0.54, "r²SCAN": -0.4}, "+1": {"HSE06": 1.17, "HISS": 1.17, "TASK": 1.44, "r²SCAN": 1.12}, "0": {"HSE06": -0.23, "HISS": -0.22, "TASK": -0.32, "r²SCAN": -0.18}, "−1": {"r²SCAN": 0.83}}, "charge_states": [{"charge": "+3", "formation_energy_eV": {"HSE06": 1.31, "HISS": 1.05, "r²SCAN": 2.15}, "in_HSE06": {"net_spin_moment_mu_B": 0, "atoms": [{"atom": "In50", "bonds_angstrom": {"P57": 2.478, "P58": 2.481, "P42": 2.487}, "bond_angles_degrees": [116.2, 119.0, 120.4], "iao_charge": 0.43, "iao_charge_in_the_clean_stack": 0.31}, {"atom": "In36", "bonds_angstrom": {"P27": 2.472, "P26": 2.476, "P44": 2.484}, "bond_angles_degrees": [117.1, 118.0, 120.8], "iao_charge": 0.43, "iao_charge_in_the_clean_stack": 0.31}, {"atom": "In51", "bonds_angstrom": {"P62": 2.477, "P59": 2.48, "P48": 2.484}, "bond_angles_degrees": [117.9, 119.1, 119.2], "iao_charge": 0.44, "iao_charge_in_the_clean_stack": 0.32}, {"atom": "In33", "bonds_angstrom": {"P30": 2.494, "P25": 2.494, "P46": 2.514}, "bond_angles_degrees": [118.3, 119.0, 120.5], "iao_charge": 0.46, "iao_charge_in_the_clean_stack": 0.33}, {"atom": "O141", "bonds_angstrom": {"Hf143": 2.082, "Hf205": 2.097, "Hf184": 2.282, "In1": 2.332}, "bond_angles_degrees": [88.3, 94.4, 100.3, 100.8, 127.6, 133.0], "iao_charge": -0.79, "iao_charge_in_the_clean_stack": -0.78}, {"atom": "Hf219", "bonds_angstrom": {"O175": 2.032, "O147": 2.052, "O114": 2.072, "O106": 2.177, "O167": 2.18, "O182": 2.256, "O116": 2.33}, "iao_charge": 1.54, "iao_charge_in_the_clean_stack": 1.54}], "distances_across_the_defect_angstrom": {"In50–In36": 5.01, "In50–In51": 5.07, "In50–In33": 5.11, "In36–In33": 5.15, "In36–In51": 5.18, "In51–In33": 5.18}, "new_bonds_angstrom": {"In1–O141": 2.33}, "broken_bonds_angstrom": {"O141–Hf219": 2.96}, "largest_move_of_a_host_atom_angstrom": {"within 5 Å": 0.59, "beyond": 0.52}, "localised_orbitals": [{"eV": 0.96, "spin": "both", "filling": 0.0, "share_on_the_near_atoms": 0.74, "largest_shares": {"In50": 0.17, "In51": 0.14, "In36": 0.11, "In33": 0.1}}, {"eV": 1.76, "spin": "both", "filling": 0.0, "share_on_the_near_atoms": 0.57, "largest_shares": {"In36": 0.17, "In33": 0.13, "In39": 0.03, "P44": 0.03}}, {"eV": 2.06, "spin": "both", "filling": 0.0, "share_on_the_near_atoms": 0.48, "largest_shares": {"In51": 0.14, "In50": 0.09, "P42": 0.03, "P48": 0.03}}], "included_correction_for_periodic_images_eV": 0.51, "near_atoms_angstrom": {"In50": [1.81, -1.75, 1.8], "In33": [-1.77, -1.82, -1.84], "In36": [1.92, 1.77, -1.76], "In51": [-1.79, 1.82, 1.85], "P27": [-0.02, 2.84, -2.85], "P25": [0.17, -2.93, -2.96], "P30": [-2.94, 0.08, -2.95], "P62": [-2.95, -0.07, 2.96], "P57": [-0.03, -2.92, 2.99], "P46": [-2.91, -3.02, 0.04], "P58": [2.91, 0.1, 3.03], "P42": [3.01, -2.94, -0.03], "P48": [-2.97, 2.98, 0.0], "P44": [3.04, 2.99, 0.09], "P59": [0.02, 3.01, 3.05], "P26": [3.13, 0.04, -3.05], "In19": [-1.36, 1.4, -4.54], "In1": [-1.41, -1.49, -7.14], "Hf205": [1.47, -2.01, -8.88], "O141": [-0.58, -1.92, -9.28], "Hf184": [-0.94, -4.14, -8.9], "O106": [1.03, -4.0, -9.74], "Hf143": [-1.75, -0.62, -10.42], "O167": [1.61, -1.68, -10.86], "O182": [-1.34, -4.36, -10.79], "Hf219": [0.43, -3.3, -11.71], "O175": [-0.97, -1.91, -12.22], "O116": [2.37, -4.57, -11.83], "O114": [1.65, -2.63, -13.24], "O147": [0.08, -4.87, -12.97]}}, "change of HSE06's formation energy in a cell of twice the area, eV": 0.06}, {"charge": "+2", "formation_energy_eV": {"HSE06": 1.75, "HISS": 1.67, "r²SCAN": 2.28}, "in_HSE06": {"net_spin_moment_mu_B": 1, "atoms": [{"atom": "In50", "bonds_angstrom": {"P57": 2.546, "P58": 2.546, "P42": 2.554}, "bond_angles_degrees": [107.4, 109.4, 111.4], "iao_charge": 0.21, "iao_charge_in_the_clean_stack": 0.31}, {"atom": "In36", "bonds_angstrom": {"P27": 2.491, "P26": 2.493, "P44": 2.493}, "bond_angles_degrees": [114.6, 115.7, 118.7], "iao_charge": 0.38, "iao_charge_in_the_clean_stack": 0.31}, {"atom": "In51", "bonds_angstrom": {"P62": 2.487, "P59": 2.492, "P48": 2.501}, "bond_angles_degrees": [115.6, 116.3, 117.7], "iao_charge": 0.38, "iao_charge_in_the_clean_stack": 0.32}, {"atom": "In33", "bonds_angstrom": {"P25": 2.503, "P30": 2.509, "P46": 2.515}, "bond_angles_degrees": [117.3, 118.0, 118.2], "iao_charge": 0.42, "iao_charge_in_the_clean_stack": 0.33}, {"atom": "O141", "bonds_angstrom": {"Hf143": 2.081, "Hf205": 2.099, "Hf184": 2.281, "In1": 2.34}, "bond_angles_degrees": [88.5, 94.3, 100.1, 100.5, 127.6, 133.3], "iao_charge": -0.79, "iao_charge_in_the_clean_stack": -0.78}, {"atom": "Hf219", "bonds_angstrom": {"O175": 2.028, "O147": 2.054, "O114": 2.073, "O106": 2.177, "O167": 2.178, "O182": 2.255, "O116": 2.334}, "iao_charge": 1.54, "iao_charge_in_the_clean_stack": 1.54}], "distances_across_the_defect_angstrom": {"In50–In36": 4.35, "In50–In51": 4.43, "In50–In33": 4.49, "In36–In51": 4.85, "In36–In33": 4.87, "In51–In33": 4.88}, "new_bonds_angstrom": {"In1–O141": 2.34}, "broken_bonds_angstrom": {"O141–Hf219": 2.97}, "largest_move_of_a_host_atom_angstrom": {"within 5 Å": 0.42, "beyond": 0.48}, "hirshfeld_spins": {"In50": 0.33, "In51": 0.1, "In36": 0.09, "In33": 0.07}, "hyperfine_couplings_MHz": [{"atom": "In50", "isotope": "In-115", "isotropic": 1120.5, "principal_values": [1027.8, 1028.9, 1304.7]}, {"atom": "In51", "isotope": "In-115", "isotropic": 46.0, "principal_values": [23.2, 23.6, 91.2]}, {"atom": "P58", "isotope": "P-31", "isotropic": 43.5, "principal_values": [23.7, 25.7, 81.1]}, {"atom": "P57", "isotope": "P-31", "isotropic": 36.4, "principal_values": [20.5, 22.6, 66.0]}], "localised_orbitals": [{"eV": -0.13, "spin": "up", "filling": 1.0, "share_on_the_near_atoms": 0.77, "largest_shares": {"In50": 0.29, "In51": 0.09, "In36": 0.08, "In33": 0.06}}, {"eV": 0.71, "spin": "down", "filling": 0.0, "share_on_the_near_atoms": 0.78, "largest_shares": {"In50": 0.23, "In51": 0.11, "In36": 0.1, "In33": 0.08}}, {"eV": 1.56, "spin": "up", "filling": 0.0, "share_on_the_near_atoms": 0.5, "largest_shares": {"In36": 0.13, "In33": 0.13, "P46": 0.04, "P44": 0.03}}, {"eV": 1.64, "spin": "down", "filling": 0.0, "share_on_the_near_atoms": 0.4, "largest_shares": {"In33": 0.11, "In36": 0.08, "P46": 0.03, "In39": 0.03}}], "included_correction_for_periodic_images_eV": 0.21, "near_atoms_angstrom": {"In50": [1.48, -1.41, 1.46], "In36": [1.82, 1.65, -1.62], "In51": [-1.67, 1.69, 1.75], "In33": [-1.67, -1.75, -1.72], "P27": [-0.01, 2.83, -2.83], "P57": [0.01, -2.87, 2.94], "P30": [-2.91, 0.07, -2.91], "P42": [2.96, -2.9, 0.01], "P58": [2.87, 0.08, 3.0], "P25": [0.17, -2.92, -2.95], "P62": [-2.94, -0.07, 2.96], "P48": [-2.95, 2.95, 0.01], "P46": [-2.91, -3.02, 0.05], "P44": [3.04, 2.99, 0.09], "P59": [0.02, 3.0, 3.04], "P26": [3.12, 0.04, -3.02], "In19": [-1.35, 1.41, -4.51], "In1": [-1.4, -1.48, -7.13], "Hf205": [1.48, -2.02, -8.88], "O141": [-0.58, -1.91, -9.28], "Hf184": [-0.94, -4.13, -8.9], "Hf143": [-1.76, -0.61, -10.4], "O106": [1.03, -4.0, -9.74], "O167": [1.61, -1.68, -10.85], "O182": [-1.34, -4.36, -10.79], "Hf219": [0.42, -3.3, -11.71], "O175": [-0.97, -1.92, -12.23], "O116": [2.37, -4.57, -11.83], "O114": [1.65, -2.63, -13.24], "O147": [0.08, -4.88, -12.97]}}, "change of HSE06's formation energy in a cell of twice the area, eV": 0.07}, {"charge": "+1", "formation_energy_eV": {"HSE06": 1.76, "HISS": 1.94, "r²SCAN": 2.01}, "in_HSE06": {"net_spin_moment_mu_B": 0, "atoms": [{"atom": "In50", "bonds_angstrom": {"P58": 2.595, "P42": 2.604, "P57": 2.668, "In36": 3.189}, "bond_angles_degrees": [96.8, 98.2, 99.3, 99.9, 106.3, 151.3], "iao_charge": 0.15, "iao_charge_in_the_clean_stack": 0.31}, {"atom": "In36", "bonds_angstrom": {"P44": 2.587, "P26": 2.601, "P27": 2.623, "In50": 3.189}, "bond_angles_degrees": [99.1, 99.6, 100.4, 102.2, 104.8, 145.8], "iao_charge": 0.18, "iao_charge_in_the_clean_stack": 0.31}, {"atom": "In51", "bonds_angstrom": {"P62": 2.49, "P59": 2.492, "P48": 2.493}, "bond_angles_degrees": [115.3, 117.2, 118.0], "iao_charge": 0.4, "iao_charge_in_the_clean_stack": 0.32}, {"atom": "In33", "bonds_angstrom": {"P25": 2.502, "P30": 2.505, "P46": 2.516}, "bond_angles_degrees": [116.9, 118.2, 119.3], "iao_charge": 0.43, "iao_charge_in_the_clean_stack": 0.33}, {"atom": "O141", "bonds_angstrom": {"Hf143": 2.082, "Hf205": 2.099, "Hf184": 2.283, "In1": 2.347}, "bond_angles_degrees": [88.8, 94.0, 99.9, 100.1, 127.6, 133.8], "iao_charge": -0.8, "iao_charge_in_the_clean_stack": -0.78}, {"atom": "Hf219", "bonds_angstrom": {"O175": 2.021, "O147": 2.057, "O114": 2.077, "O167": 2.173, "O106": 2.175, "O182": 2.255, "O116": 2.34}, "iao_charge": 1.53, "iao_charge_in_the_clean_stack": 1.54}], "distances_across_the_defect_angstrom": {"In50–In36": 3.19, "In50–In51": 4.23, "In50–In33": 4.3, "In36–In51": 4.31, "In36–In33": 4.36, "In51–In33": 4.95}, "new_bonds_angstrom": {"In1–O141": 2.35, "In36–In50": 3.19}, "broken_bonds_angstrom": {"O141–Hf219": 2.99}, "largest_move_of_a_host_atom_angstrom": {"within 5 Å": 0.5, "beyond": 0.5}, "localised_orbitals": [{"eV": 1.59, "spin": "both", "filling": 0.0, "share_on_the_near_atoms": 0.59, "largest_shares": {"In33": 0.13, "In36": 0.1, "In51": 0.08, "In50": 0.07}}, {"eV": 1.87, "spin": "both", "filling": 0.0, "share_on_the_near_atoms": 0.51, "largest_shares": {"In33": 0.12, "In51": 0.08, "In36": 0.06, "In50": 0.05}}, {"eV": 1.98, "spin": "both", "filling": 0.0, "share_on_the_near_atoms": 0.58, "largest_shares": {"In51": 0.14, "In50": 0.1, "In36": 0.06, "P42": 0.04}}], "included_correction_for_periodic_images_eV": 0.04, "near_atoms_angstrom": {"In50": [1.42, -1.09, 1.13], "In36": [1.49, 1.16, -1.13], "In51": [-1.67, 1.74, 1.74], "In33": [-1.68, -1.77, -1.76], "P27": [0.07, 2.7, -2.7], "P57": [0.08, -2.71, 2.78], "P58": [2.86, 0.08, 2.95], "P42": [2.95, -2.87, 0.02], "P30": [-2.93, 0.07, -2.92], "P62": [-2.94, -0.05, 2.94], "P44": [2.97, 2.92, 0.05], "P25": [0.17, -2.94, -2.96], "P48": [-2.96, 2.97, 0.0], "P46": [-2.92, -3.02, 0.03], "P26": [3.04, 0.08, -2.92], "P59": [0.02, 3.02, 3.03], "In19": [-1.32, 1.43, -4.45], "In1": [-1.39, -1.48, -7.09], "Hf205": [1.48, -2.03, -8.86], "O141": [-0.58, -1.91, -9.25], "Hf184": [-0.94, -4.14, -8.89], "Hf143": [-1.77, -0.6, -10.35], "O106": [1.03, -4.0, -9.74], "O167": [1.59, -1.68, -10.84], "O182": [-1.34, -4.37, -10.78], "Hf219": [0.42, -3.3, -11.7], "O175": [-0.97, -1.93, -12.24], "O116": [2.38, -4.58, -11.83], "O114": [1.66, -2.63, -13.24], "O147": [0.08, -4.88, -12.97]}}, "change of HSE06's formation energy in a cell of twice the area, eV": 0.06, "higher_forms_without_the_electronic_search": {"r²SCAN": [{"eV_higher": 0.09, "net_spin_moment_mu_B": 0}]}}, {"charge": "0", "formation_energy_eV": {"HSE06": 2.94, "HISS": 3.38, "r²SCAN": 2.86}, "in_HSE06": {"net_spin_moment_mu_B": 1, "atoms": [{"atom": "In50", "bonds_angstrom": {"P42": 2.618, "P58": 2.661, "P57": 2.704, "In36": 3.2}, "bond_angles_degrees": [92.6, 96.7, 97.1, 99.8, 101.7, 158.7], "iao_charge": 0.14, "iao_charge_in_the_clean_stack": 0.31}, {"atom": "In36", "bonds_angstrom": {"P44": 2.564, "P26": 2.589, "P27": 2.623, "In50": 3.2}, "bond_angles_degrees": [101.1, 101.5, 102.1, 102.4, 107.9, 139.4], "iao_charge": 0.19, "iao_charge_in_the_clean_stack": 0.31}, {"atom": "In51", "bonds_angstrom": {"P62": 2.49, "P48": 2.493, "P59": 2.505}, "bond_angles_degrees": [115.6, 116.1, 117.2], "iao_charge": 0.39, "iao_charge_in_the_clean_stack": 0.32}, {"atom": "In33", "bonds_angstrom": {"P46": 2.581, "P25": 2.603, "P30": 2.622}, "bond_angles_degrees": [105.2, 106.3, 109.2], "iao_charge": 0.19, "iao_charge_in_the_clean_stack": 0.33}], "distances_across_the_defect_angstrom": {"In50–In36": 3.2, "In50–In33": 3.49, "In36–In33": 3.98, "In50–In51": 4.12, "In51–In33": 4.35, "In36–In51": 4.39}, "new_bonds_angstrom": {"In36–In50": 3.2}, "largest_move_of_a_host_atom_angstrom": {"within 5 Å": 0.64, "beyond": 0.18}, "hirshfeld_spins": {"In33": 0.27, "In36": 0.15, "P46": 0.06, "In50": 0.05}, "hyperfine_couplings_MHz": [{"atom": "In33", "isotope": "In-115", "isotropic": 2791.8, "principal_values": [2716.4, 2721.6, 2937.3]}, {"atom": "In36", "isotope": "In-115", "isotropic": 1774.8, "principal_values": [1730.6, 1737.6, 1856.3]}, {"atom": "In50", "isotope": "In-115", "isotropic": -372.1, "principal_values": [-399.6, -381.9, -334.9]}, {"atom": "P46", "isotope": "P-31", "isotropic": 221.4, "principal_values": [203.1, 207.3, 253.7]}], "localised_orbitals": [{"eV": 0.8, "spin": "up", "filling": 1.0, "share_on_the_near_atoms": 0.71, "largest_shares": {"In33": 0.22, "In36": 0.13, "In50": 0.06, "P46": 0.06}}, {"eV": 1.46, "spin": "down", "filling": 0.0, "share_on_the_near_atoms": 0.64, "largest_shares": {"In33": 0.18, "In36": 0.13, "In50": 0.06, "P46": 0.05}}, {"eV": 1.83, "spin": "up", "filling": 0.0, "share_on_the_near_atoms": 0.59, "largest_shares": {"In51": 0.14, "In50": 0.09, "In36": 0.08, "In33": 0.07}}, {"eV": 1.92, "spin": "down", "filling": 0.0, "share_on_the_near_atoms": 0.56, "largest_shares": {"In51": 0.16, "In33": 0.07, "In36": 0.06, "In50": 0.06}}], "included_correction_for_periodic_images_eV": 0.0, "near_atoms_angstrom": {"In50": [1.26, -1.07, 1.01], "In36": [1.57, 1.24, -1.17], "In33": [-1.35, -1.46, -1.27], "In51": [-1.71, 1.69, 1.71], "P27": [0.07, 2.76, -2.7], "P57": [0.06, -2.72, 2.79], "P58": [2.77, 0.05, 2.9], "P30": [-2.87, 0.01, -2.82], "P42": [2.91, -2.85, 0.01], "P25": [0.11, -2.88, -2.89], "P62": [-2.98, -0.06, 2.95], "P46": [-2.94, -3.01, 0.04], "P48": [-2.99, 2.97, 0.0], "P44": [3.0, 2.98, 0.06], "P59": [-0.01, 3.0, 3.0], "P26": [3.08, 0.09, -2.94], "In19": [-1.37, 1.44, -4.37]}}, "change of HSE06's formation energy in a cell of twice the area, eV": 0.08, "higher_forms_without_the_electronic_search": {"HSE06": [{"eV_higher": 0.17, "net_spin_moment_mu_B": 1}], "r²SCAN": [{"eV_higher": 0.07, "net_spin_moment_mu_B": 1, "new_bonds_angstrom": {"In36–In50": 3.19}}, {"eV_higher": 0.16, "net_spin_moment_mu_B": 1}]}}, {"charge": "−1", "formation_energy_eV": {"HSE06": 3.88, "HISS": 4.6, "r²SCAN": 3.54}, "in_HSE06": {"net_spin_moment_mu_B": 0, "atoms": [{"atom": "In50", "bonds_angstrom": {"P58": 2.582, "P42": 2.589, "P57": 2.757, "In36": 3.063}, "bond_angles_degrees": [95.0, 95.9, 101.6, 101.8, 109.1, 150.2], "iao_charge": 0.19, "iao_charge_in_the_clean_stack": 0.31}, {"atom": "In36", "bonds_angstrom": {"P44": 2.564, "P26": 2.591, "P27": 2.699, "In50": 3.063}, "bond_angles_degrees": [98.3, 98.7, 102.1, 103.9, 108.2, 142.9], "iao_charge": 0.16, "iao_charge_in_the_clean_stack": 0.31}, {"atom": "In51", "bonds_angstrom": {"P62": 2.561, "P48": 2.575, "P59": 2.754, "In33": 3.108}, "bond_angles_degrees": [96.4, 97.9, 100.7, 101.5, 108.7, 148.4], "iao_charge": 0.19, "iao_charge_in_the_clean_stack": 0.32}, {"atom": "In33", "bonds_angstrom": {"P46": 2.589, "P30": 2.606, "P25": 2.746, "In51": 3.108}, "bond_angles_degrees": [98.7, 99.2, 99.7, 101.9, 109.9, 145.3], "iao_charge": 0.17, "iao_charge_in_the_clean_stack": 0.33}], "distances_across_the_defect_angstrom": {"In50–In36": 3.06, "In51–In33": 3.11, "In50–In51": 3.76, "In50–In33": 3.78, "In36–In51": 3.91, "In36–In33": 3.94}, "new_bonds_angstrom": {"In33–In51": 3.11, "In36–In50": 3.06}, "largest_move_of_a_host_atom_angstrom": {"within 5 Å": 0.6, "beyond": 0.19}, "localised_orbitals": [{"eV": 0.55, "spin": "both", "filling": 1.0, "share_on_the_near_atoms": 0.73, "largest_shares": {"In33": 0.11, "In36": 0.11, "In51": 0.09, "In50": 0.08}}, {"eV": 2.02, "spin": "both", "filling": 0.0, "share_on_the_near_atoms": 0.52, "largest_shares": {"In51": 0.13, "In33": 0.11, "P25": 0.04, "P59": 0.04}}, {"eV": 2.15, "spin": "both", "filling": 0.0, "share_on_the_near_atoms": 0.49, "largest_shares": {"In50": 0.13, "In36": 0.09, "P57": 0.04, "P27": 0.04}}], "included_correction_for_periodic_images_eV": 0.05, "near_atoms_angstrom": {"In50": [1.56, -1.02, 1.08], "In33": [-1.56, -1.13, -1.06], "In51": [-1.57, 1.07, 1.13], "In36": [1.66, 1.15, -1.08], "P27": [0.1, 2.71, -2.64], "P25": [0.01, -2.69, -2.68], "P57": [0.11, -2.68, 2.74], "P59": [-0.14, 2.75, 2.78], "P30": [-2.97, 0.07, -2.9], "P42": [2.99, -2.89, 0.01], "P58": [2.9, 0.09, 2.99], "P48": [-2.98, 2.92, 0.01], "P62": [-2.99, -0.06, 2.93], "P46": [-2.96, -3.0, 0.05], "P44": [3.03, 2.99, 0.07], "P26": [3.12, 0.1, -2.95], "In19": [-1.37, 1.47, -4.34]}}, "change of HSE06's formation energy in a cell of twice the area, eV": -0.02, "higher_forms_without_the_electronic_search": {"r²SCAN": [{"eV_higher": 0.21, "net_spin_moment_mu_B": 0, "new_bonds_angstrom": {"In33–In50": 3.07, "In36–In51": 3.12}}, {"eV_higher": 0.3, "net_spin_moment_mu_B": 0, "new_bonds_angstrom": {"In33–In36": 3.12, "In50–In51": 3.11}}]}}], "to_add_to_HSE06's_formation_energies_eV": {"with P from InP that is in equilibrium with the element In": -0.67}, "HSE06's levels beyond that range, without the electronic search, eV": {"−1/−2": 1.84, "−1/−3": 1.77}, "agreement_of_the_functionals": {"formation_energies_of_one_sign": "5 of 5"}, "levels_in_a_second_code_eV": {"about": "Single points in VASP 6.6.1, at 600 eV in r²SCAN and 450 eV in HSE06, on the same structures, in the lowest of the spins tried and with no test of where the charge lies, with the same correction, and lined up with our DFT code's band edges by the middle of the clean cell's gap.", "r²SCAN": {"+3/+2": 0.11, "+3/+1": -0.08, "+2/+1": -0.28, "+1/0": 0.83, "+1/−1": 0.75, "0/−1": 0.67, "−1/−2": 1.49, "−1/−3": 1.45, "−2/−3": 1.41}}, "run_times": ["r²SCAN relaxation in our DFT code, 34 runs (220 to 221 atoms): 172 to 2,619 s each on 16 vCPUs (AMD EPYC, AMD EPYC 9755, Intel Xeon, Intel Xeon 6975P-C).", "search of the defect's forms with the learned potential PET-MAD, 2 runs (220 atoms): 160 to 245 s each on 16 vCPUs (AMD EPYC, Intel Xeon).", "r²SCAN single point with a search for lower states in our DFT code (221 atoms): 195 s on 32 vCPUs (AMD EPYC).", "r²SCAN rough single points on the proposed forms in our DFT code, 7 runs (220 atoms): 72 to 412 s each on 16 vCPUs (AMD EPYC, AMD EPYC 9755, Intel Xeon, Intel Xeon 6975P-C, Intel Xeon Platinum 8375C).", "relaxations with a learned potential, and not DFT, 14 runs (220 atoms): 3 to 17 s each on one shared H100.", "r²SCAN relaxation in our DFT code, 28 runs (220 to 221 atoms): 15 to 49 s each on one H100.", "r²SCAN single point with a search for lower states in our DFT code, 7 runs (220 atoms): 18 s each on one H100.", "HSE06 relaxation in our DFT code (221 atoms): 416 s on 32 vCPUs (AMD EPYC).", "HSE06 single point with a search for lower states in our DFT code (221 atoms): 71 s on one H200.", "HSE06 relaxation in our DFT code, 17 runs (220 to 442 atoms): 23 to 282 s each on one H100.", "HSE06 single point with a search for lower states in our DFT code, 12 runs (220 atoms): 58 to 92 s each on one H100.", "HISS single point with a search for lower states in our DFT code, 5 runs (220 atoms): 76 to 89 s each on one H100.", "HISS single point with a search for lower states in our DFT code (221 atoms): 102 s on one H200.", "TASK single point with a search for lower states in our DFT code, 5 runs (220 atoms): 18 to 30 s each on one H100.", "TASK single point with a search for lower states in our DFT code (221 atoms): 180 s on 32 vCPUs (AMD EPYC)."]}